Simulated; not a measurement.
{"formula": "C10H10Cl6CoN2", "space_group": "P-1", "property": "relaxed structure and formation energy", "method": {"name": "r²SCAN+rVV10", "program": "dft", "known_error": "On molecular and organic crystals with hydrogen in our tests, none with a Hubbard U, it put 14 formation energies 0.1 eV per atom below their measured enthalpies, and made volumes 5% too small, on average. Its competing phases and elements may have used any of our builds. Put on one zero, their energies agreed within 0.13 meV per atom in nine of ten, but about one magnetic run in fifty ended in another state."}, "notes": ["The hull is built from a list of measured and predicted phases of these elements, in the same method. Most of those were relaxed by a learned potential and then loosely by DFT, which in a few left the potential's cell as it was.", "In our tests the cohesive energies of 22 transition metals missed by 0.4 eV per atom on average, and a compound carries its elements' errors in proportion.", "The formation energy leaves out zero-point energy, which matters with so much hydrogen, and in our tests those of compounds rich in N–H bonds lay 0.06 to 0.19 eV per atom below their measured enthalpies.", "The cohesive energy is relative to free atoms, and not to free molecules.", "An organic compound can lie far above the hull and still keep, since its bonds change only over high barriers.", "The groups are judged by their atoms' distances, and leave out bonds to metals.", "A label such as N1 counts that element's sites, in the structure's order.", "The formation energy is relative to N₂ molecules, H₂ molecules, ferromagnetic fcc Co (lower in r²SCAN+rVV10 than its usual form), graphite and Cl₂ molecules.", "Our list of phases has no other structure of this formula, so none was compared.", "Without a U, the gap in r²SCAN+rVV10 of a compound with moments on an open d shell can be several times too narrow.", "r²SCAN+rVV10 can choose the wrong magnetic order, or give one to a crystal that really has none."], "caution": "Some of these results are doubtful; see the notes after them.", "structure": {"cell": {"a": 6.677, "b": 8.076, "c": 14.606, "alpha": 91.11, "beta": 93.08, "gamma": 99.84}, "sites": [["N", "2i", 0.094, 0.1144, 0.392], ["N", "2i", 0.2441, 0.524, 0.861], ["H", "2i", 0.0462, 0.5436, 0.0926], ["H", "2i", 0.1275, 0.6222, 0.4336], ["H", "2i", 0.1441, 0.8641, 0.7008], ["H", "2i", 0.1511, 0.0392, 0.346], ["H", "2i", 0.1926, 0.2651, 0.606], ["H", "2i", 0.214, 0.9838, 0.908], ["H", "2i", 0.252, 0.3998, 0.8488], ["H", "2i", 0.3306, 0.0952, 0.4858], ["H", "2i", 0.4699, 0.4043, 0.1869], ["H", "2i", 0.5189, 0.9047, 0.8406], ["Co", "2i", 0.2863, 0.7434, 0.2406], ["C", "2i", 0.0621, 0.6955, 0.4836], ["C", "2i", 0.0631, 0.7266, 0.9142], ["C", "2i", 0.0763, 0.8278, 0.633], ["C", "2i", 0.0746, 0.5603, 0.8957], ["C", "2i", 0.1159, 0.2428, 0.5386], ["C", "2i", 0.1556, 0.7285, 0.5709], ["C", "2i", 0.1938, 0.1481, 0.4742], ["C", "2i", 0.2228, 0.853, 0.8947], ["C", "2i", 0.393, 0.8086, 0.8569], ["C", "2i", 0.4022, 0.641, 0.8412], ["Cl", "2i", 0.0098, 0.156, 0.7803], ["Cl", "2i", 0.1515, 0.2282, 0.0383], ["Cl", "2i", 0.2208, 0.4792, 0.2922], ["Cl", "2i", 0.366, 0.644, 0.6042], ["Cl", "2i", 0.4362, 0.7367, 0.1065], ["Cl", "2i", 0.467, 0.9164, 0.3495]], "relaxed_in": "r²SCAN+rVV10", "before_relaxation": {"source": "a measured one from the Crystallography Open Database", "space_group": "P-1", "cell": {"a": 6.753, "b": 8.179, "c": 14.806, "alpha": 92.11, "beta": 93.15, "gamma": 99.36}, "sites": [["N", "2i", 0.099, 0.1146, 0.3937], ["N", "2i", 0.2508, 0.5322, 0.8619], ["H", "2i", 0.0242, 0.5205, 0.0925], ["H", "2i", 0.1141, 0.6312, 0.4414], ["H", "2i", 0.1329, 0.8552, 0.6905], ["H", "2i", 0.1481, 0.0502, 0.3547], ["H", "2i", 0.1836, 0.2653, 0.5973], ["H", "2i", 0.2045, 0.9679, 0.906], ["H", "2i", 0.262, 0.4274, 0.8518], ["H", "2i", 0.3201, 0.1106, 0.488], ["H", "2i", 0.4797, 0.3828, 0.1811], ["H", "2i", 0.491, 0.8964, 0.8409], ["Co", "2i", 0.2867, 0.7391, 0.2415], ["C", "2i", 0.057, 0.696, 0.4844], ["C", "2i", 0.0664, 0.7277, 0.9136], ["C", "2i", 0.0693, 0.8287, 0.6318], ["C", "2i", 0.0821, 0.5661, 0.8959], ["C", "2i", 0.1189, 0.2429, 0.5385], ["C", "2i", 0.1474, 0.7307, 0.5702], ["C", "2i", 0.1972, 0.1497, 0.4747], ["C", "2i", 0.2167, 0.8551, 0.8942], ["C", "2i", 0.3861, 0.8121, 0.8567], ["C", "2i", 0.4026, 0.6475, 0.8424], ["Cl", "2i", 0.0111, 0.1641, 0.7781], ["Cl", "2i", 0.1488, 0.2301, 0.0389], ["Cl", "2i", 0.2276, 0.479, 0.2934], ["Cl", "2i", 0.3579, 0.6479, 0.6033], ["Cl", "2i", 0.4341, 0.7299, 0.1079], ["Cl", "2i", 0.4661, 0.9184, 0.3481]]}}, "values": {"formation_energy_eV_per_atom": -0.284, "energy_above_hull_meV_per_atom": 207, "cohesive_energy_eV_per_atom": 4.52, "band_gap_eV": 1.63, "gap_is_direct": true, "least_direct_gap_eV": 1.63, "density_g_per_cm3": 1.84, "volume_Å3_per_atom": 13.35, "magnetic_order": "ferromagnetic", "kind_of_order_is_decided_in_this_method": false, "net_moment_μB_per_formula_unit": 3.0, "covalent_groups_of_non_metals_per_formula_unit": {"C5H5ClN": 2}, "dimensions_of_bonding": 0, "is_polar": false, "nearest_neighbours_Å": {"N–H": 1.03, "H–C": 1.08, "C–C": 1.38, "C–Cl": 1.72, "Co–Cl": 2.25}, "neighbours": {"N1 and N2": "1 H at 1.03 Å and 2 C at 1.34 Å (C–N–C 123 to 124°)", "H1, H2, H3, H5, H6, H8, H9 and H10": "1 C at 1.08 to 1.09 Å", "H4 and H7": "1 N at 1.03 Å, facing 1 Cl at 2.48 Å (N–H···Cl 132 to 134°)", "Co": "4 Cl (2 at 2.25, 1 at 2.26 and 1 at 2.27 Å) [CoCl₄ tetrahedron, angles 104 to 115°]", "C1, C5, C8 and C9": "1 H at 1.08 to 1.09 Å and 2 C at 1.38 to 1.39 Å (C–C–C 119 to 120°)", "C2 and C6": "2 C at 1.38 to 1.39 Å (120° apart) and 1 Cl at 1.72 Å", "C3, C4, C7 and C10": "1 H at 1.08 Å, 1 N at 1.34 Å and 1 C at 1.38 Å (N–C–C 119°)", "Cl1, Cl3, Cl5 and Cl6": "1 Co at 2.25 to 2.27 Å", "Cl2 and Cl4": "1 C at 1.72 Å"}, "lowest_mixture_of_other_formulas": [{"formula": "C", "share_of_atoms": 0.345}, {"formula": "NH4(HCl)3Cl", "space_group": "R3c", "share_of_atoms": 0.276, "formation_energy_eV_per_atom": -0.674, "structure_is_by_analogy": true}, {"formula": "NH4Cl", "space_group": "P-43m", "share_of_atoms": 0.276, "formation_energy_eV_per_atom": -0.706, "structure_is_from": "the Materials Project"}, {"formula": "CoCl2", "space_group": "R-3m", "share_of_atoms": 0.103, "formation_energy_eV_per_atom": -1.074, "structure_is_from": "the Materials Project"}], "energy_above_that_mixture_meV_per_atom": 207}, "measured": ["Measured at 150 K: a = 6.753 Å, b = 8.179 Å, c = 14.806 Å, α = 92.11°, β = 93.15° and γ = 99.36° (CrystEngComm, 2003; COD 7204741). The relaxed volume is 3.8% smaller. In the measured cell, the relaxed fractional coordinates put every atom but H within 0.08 Å of its measured place, and every H within 0.23 Å. A measured place of H is often rough, above all where it was found with X-rays, which hardly see H and put it too near the atom that it is bonded to."], "notes_on_the_results": {"notes": ["DFT reaches this structure both by itself and after a learned potential has taken the relaxation's first steps. No distortion of lower symmetry was looked for, except any that an order of spins or orbitals brings, so the crystal may be unstable against one.", "The lowest orders that were compared lie within 1 meV per magnetic atom of each other, so in this method the crystal would order only below about 10 K, if at all, unless other pairs of spins couple more strongly.", "The strongest bonds, judged by their lengths, form separate C₅H₅NCl and CoCl₄ groups, and the shortest contact between those is H–Cl at 2.47 Å. Between atoms other than H it is C–Cl at 3.15 Å.", "The magnetic order is undecided, since the lowest states are too close to rank with confidence.", "The band gap is direct, at Γ. Both edges of the gap belong to the minority spin. The valence bands are as high at the zone-boundary point k = (0, 0.5, 0), to within 0.01 eV. Here k is in the reciprocal axes of the conventional cell."]}, "run_times": {"relaxation_and_ground_state": ["The learned potential PET-OMat, first guess at the structure, which DFT may not use (58 atoms): 32 s on 4 vCPUs (AMD EPYC).", "r²SCAN+rVV10 single point, 22 runs: from 6 s (58 atoms, 8 k-points, light settings) to 56 s (58 atoms, 18 k-points, spin-polarised) on 16 vCPUs, summing to 7.1 min.", "r²SCAN+rVV10 relaxation, 5 runs (58 atoms, spin-polarised): from 17 s (24 k-points, 2 steps) to 3.3 min (60 k-points, 2 steps) on 16 vCPUs, summing to 8.2 min.", "r²SCAN+rVV10 single point with band energies, 2 runs (58 atoms, 60 k-points, spin-polarised): 45 s (bands at 30 k-points) and 73 s (bands at 64 k-points) on 16 vCPUs (AMD EPYC).", "Together these used 4.6 vCPU-hours."]}}